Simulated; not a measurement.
{"formula": "FePa4O10", "space_group": "I4/m", "property": "band gap", "method": {"name": "HSE06, without phonons or spin–orbit coupling", "program": "dft", "known_error": "In our tests HSE06 and r²SCAN disagreed on which magnets are half-metals, as on Co₂MnSi and Co₂FeSi, and we have no test of one spin's gap against measurement."}, "notes": ["HSE06 exaggerates a metal's splitting of the spins, and can make a half-metal of one that really has no such gap, or no moments.", "The calculation keeps the crystal's symmetry, so it could miss a gap that needs orbitals or charges to order, or atoms to pair.", "The remaining notes are on the crystal's structure and ground state.", "Few compounds of Pa have been made, so a missing competing phase is likelier than usual.", "r²SCAN puts the filled 5f levels of protactinium too high and the empty ones too low, which can close a gap, and then makes its magnetic order unreliable.", "Without a U, r²SCAN can turn an insulating oxide or halide with moments into a metal.", "r²SCAN can give a metal moments that are too large, or that the real one lacks, and can choose the wrong order.", "r²SCAN puts the magnetic metals Cr, Fe and Co too low in energy beside many of their compounds, so this crystal's energy above the hull may be too high."], "caution": "The crystal's structure or ground state is in some doubt; see the notes after the results.", "values": {"band_gap_eV": 0.0, "gap_of_one_spin_eV": 3.72}, "structure": {"cell": {"a": 8.493, "c": 5.363}, "sites": [["Fe", "2a", 0, 0, 0], ["Pa", "8h", 0.2049, 0.398, 0], ["O", "4d", 0, 0.5, 0.25], ["O", "16i", 0.1012, 0.2054, 0.2554]], "relaxed_in": "r²SCAN", "starting_structure": "a calculated one from the Alexandria database"}, "ground_state": {"method": "r²SCAN", "program": "dft", "energy_above_hull_meV_per_atom": 79, "band_gap_eV": 0.0, "band_gap_with_spin_orbit_eV": 0.0, "magnetic_order": "ferrimagnetic"}, "notes_on_the_results": {"notes": ["It is a half-metal in HSE06: the minority spin has a gap of 3.72 eV, with the Fermi level about 3.2 eV above the gap's lower edge.", "In r²SCAN it is a half-metal too.", "The remaining notes are on the crystal's structure and ground state.", "In its magnetic order, a distortion shifts atoms by up to 0.02 Å, which is averaged out in the structure that is given.", "Spin–orbit coupling takes the ground state's density of states at the Fermi level from 0.54 to 0.78 per eV per atom. So large a change may come from a sharp peak, and is then unreliable."]}, "run_times": {"this_property": ["HSE06 single point with band energies, with its SCF unconverged, 5 runs (30 atoms, 48 k-points, bands at 14 k-points, spin-polarised): 3.5 to 19 min each on 32 vCPUs, summing to 60 min.", "HSE06 single point with band energies, 2 runs (30 atoms, 48 k-points, bands at 14 k-points, spin-polarised): 93 to 99 min each on 32 vCPUs.", "PBEsol+U single point, with its SCF unconverged (30 atoms, 12 k-points, spin-polarised): 4.0 min on 4 vCPUs (Intel Xeon).", "PBEsol+U single point, with its SCF unconverged (30 atoms, 12 k-points, spin-polarised): 5.0 min on 16 vCPUs (AMD EPYC).", "PBEsol+U single point (30 atoms, 12 k-points, spin-polarised): 8.8 min on 16 vCPUs (Intel Xeon).", "PBEsol+U single point, 2 runs (30 atoms, 12 k-points, spin-polarised): 65 to 82 s each on 4 vCPUs (Intel Xeon).", "PBEsol+U search for the lowest filling of the orbitals (30 atoms, 12 k-points, spin-polarised, light settings): 22 min on 4 vCPUs (Intel Xeon).", "Together these used 140 vCPU-hours."]}}